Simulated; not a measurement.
{"formula": "Fr2LiNbS4", "space_group": "P-1", "property": "electric field gradients and quadrupole couplings", "method": {"name": "r²SCAN+rVV10", "program": "dft", "known_error": "In our tests on 74 crystals, 83 quadrupole couplings of various elements lay typically 10% from the measured ones, and within 25% four times in five, though small ones can be far off."}, "notes": ["The gradients are for atoms at rest. Vzz is the tensor's principal value of largest size. A coupling is the size of eQVzz/h, for the isotope's tabulated quadrupole moment Q (Stone, IAEA, INDC(NDS)-0833, 2021). A site's number counts its element's sites in the structure's order.", "We haven't compared a gradient at Fr1 and Fr2 with measurement, so the known error doesn't cover it.", "The values leave out spin–orbit coupling.", "The remaining notes are on the crystal's structure and ground state.", "Nearly all the compounds of Fr from which the hull is built are copies of like elements' compounds, so a missing competing phase is likelier than usual.", "The gap in r²SCAN+rVV10 is typically 20 to 30% too narrow, by our tests."], "caution": "Some of these results are doubtful; see the notes after them.", "values": {"sites": {"Fr1": {"Vzz_1e21_V_per_m2": -9.56, "asymmetry": 0.2}, "Fr2": {"Vzz_1e21_V_per_m2": -11.9, "asymmetry": 0.4}, "Li": {"Vzz_1e21_V_per_m2": -0.055, "asymmetry": 0.6, "isotope": "7Li", "quadrupole_coupling_size_MHz": 0.053, "highest_NQR_line_MHz": 0.028}, "Nb": {"Vzz_1e21_V_per_m2": 2.46, "asymmetry": 0.7, "Vzz_axis": "at 86° to its shortest bond (to S)", "isotope": "93Nb", "quadrupole_coupling_size_MHz": 19.0, "highest_NQR_line_MHz": 3.04}, "S1": {"Vzz_1e21_V_per_m2": -0.66, "asymmetry": 0.18, "isotope": "33S", "quadrupole_coupling_size_MHz": 1.11, "highest_NQR_line_MHz": 0.557}, "S2": {"Vzz_1e21_V_per_m2": 1.0, "asymmetry": 0.75, "isotope": "33S", "quadrupole_coupling_size_MHz": 1.69, "highest_NQR_line_MHz": 0.919}, "S3": {"Vzz_1e21_V_per_m2": 1.25, "asymmetry": 0.82, "isotope": "33S", "quadrupole_coupling_size_MHz": 2.09, "highest_NQR_line_MHz": 1.16}, "S4": {"Vzz_1e21_V_per_m2": 0.88, "asymmetry": 0.73, "isotope": "33S", "quadrupole_coupling_size_MHz": 1.48, "highest_NQR_line_MHz": 0.802}}}, "structure": {"cell": {"a": 6.976, "b": 7.358, "c": 9.909, "alpha": 97.36, "beta": 92.23, "gamma": 90.68}, "sites": [["Fr", "2i", 0.1299, 0.1933, 0.159], ["Fr", "2i", 0.3048, 0.7579, 0.506], ["Li", "2i", 0.4006, 0.6703, 0.0734], ["Nb", "2i", 0.2182, 0.2994, 0.7527], ["S", "2i", 0.0817, 0.693, 0.1647], ["S", "2i", 0.1958, 0.2592, 0.5224], ["S", "2i", 0.3859, 0.0684, 0.83], ["S", "2i", 0.3943, 0.5619, 0.8266]], "relaxed_in": "r²SCAN+rVV10", "starting_structure": "a guess, made by putting other elements into another crystal's structure, with its cell estimated from like compounds, by learned potentials and a fit to DFT's volumes"}, "ground_state": {"method": "r²SCAN+rVV10", "program": "dft", "energy_above_hull_meV_per_atom": 0, "magnetic_order": "none"}, "notes_on_the_results": {"notes": ["By Löwdin's projections, Nb's d orbitals hold 3.88 electrons, and dxy + dx²−y² − (dxz + dyz)/2 − dz² is +0.05, with z along the axis of Vzz. These counts move charge from anions to cations, so they compare only between sites with like neighbours, and to about 0.03 electron. A positive imbalance makes Vzz more positive, but uneven p orbitals, which aren't counted, often outweigh it.", "Where the asymmetry is near 1, Vzz's sign and axis say little."]}, "run_times": {"this_property": ["r²SCAN+rVV10 single point with electric field gradients (16 atoms, 80 k-points): 31 s on 16 vCPUs (Intel Xeon).", "r²SCAN+rVV10 single point (16 atoms, 80 k-points): 36 s on 16 vCPUs (Intel Xeon).", "Together these used 18 vCPU-minutes."]}}